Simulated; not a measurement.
{"property": "binding of a point defect to a dislocation", "host": "Si", "host_structure": "diamond-cubic", "dislocation": "Frank partial of interstitial type", "burgers_vector": "1/3⟨111⟩, 3.14 Å long", "line": "⟨110⟩", "fault_plane": "{111}", "form": "5/7 ring, with every atom fourfold (rings as seen along the line)", "defect": "Sn in place of Si", "series": ["Substitutes for Si, and its vacancy, at the Frank partial of interstitial type in Si, by defect", "Sn in place of Si at the dislocations of Si, by dislocation", "Substitutional Sn at the Frank partial of interstitial type in diamond-cubic elements, by host"], "definition": "The defect's energy in the perfect crystal less that at its best place found at the core, each over the same cell without it, so that a positive value means attraction. The defect is defined by the atoms added and removed, and may take any shape. The main value has the Fermi level at the middle of each method's own gap, and on each side the charge that HSE06 makes stable there, among those found. The cores' own bands keep their filling.", "cell": "A periodic cell of 624 atoms, 15.4 Å long along the line, has two straight dislocations of opposite sign, joined by a ribbon of extrinsic stacking fault. Each lies 19 Å from the nearest other, and the cell was strained to cancel its mean stress, except along the line. One dislocation takes the defect.", "method": "Plane-wave PAW DFT in our DFT code, at 0 K, with no vibrations or spin–orbit coupling. Every run has a cutoff of 330 eV (the middle of its fade, and below the program's default for many elements) and Gaussian smearing of 0.01 eV. r²SCAN relaxed the structures, at its own lattice. The values in HSE06 and a dielectric-dependent r²SCAN hybrid (8.5% exact exchange, which is 1/ε∞ in r²SCAN) are single points on those. Each supercell's energy follows our DFT code's search for lower electronic states, magnetic ones included. The reference is a perfect supercell of 576 atoms with the same length along the line. Forces are under 0.02 eV/Å, at the k-point (¼, ¼, ¼). Charged cells have Kumagai and Oba's correction, with r²SCAN's static permittivity (a mean of 11.7), and the two cells are aligned by the potential at the atoms farthest from the cores. A charge counts only where our own test finds its carriers bound to the defect, and not spread through the cell or along a core. A carrier that only a hybrid's own relaxation would trap is missed.", "search": "At the core the learned potential PET-MAD made 66 relaxations, from unlike sites and from random leaps. At each charge of the main search another learned potential relaxed 46 starts. DFT relaxed 12 structures: the lowest of those and some sites picked for their strain or bonding, and at other charges its own lowest and some with a bond opened. The perfect crystal was searched likewise, with 3 in DFT.", "known_errors": "This kind of calculation missed its small check against measurements. In Si, r²SCAN binds neutral O 44% and neutral B 90% more strongly than measured, and neutral Au 53% more weakly, though measurements average over sites. A weaker check of sites, mostly against images of nitride alloys, passed with 9 of 10: in eight cases in GaN, AlN and diamond (four from one experiment) r²SCAN puts the solute on the observed side of the core, as its size alone would, and in GaN it picks the dislocation that gathers more Al, but not the one that gathers more Mg. Binding energies in other hosts, and the charge levels, are unchecked. In 15 repeats, a cell with 1.8 times the atoms changed r²SCAN's binding by 0.025 eV (3%) on average, and by up to 0.08 eV (20%) for a charged dopant in GaAs. In 5, a longer line changed it by 0.016 eV (1%) on average. In 29 random cases, two searches from different seeds, one twice as wide and neither with exchanges of atoms, gave main values within 0.05 eV in 25. For a vacancy and an interstitial in SiC they differed by 0.6 and 0.7 eV (19 and 66%). In 6 cases the energy at some charge differed by over 0.1 eV, so the other charges and the levels are less sure. On 67 bindings in 14 semiconductors, r²SCAN in VASP differed by 0.024 eV (2%) on average, and at most by 0.18 eV (43%), for Cu in InP. That leaves out five in which VASP ended in another spin state, and those in which it gave no value. In 58 tests of r²SCAN, PBEsol and RPBE on small cells, these settings gave forces within 0.5% of those at 600 eV with the default cores.", "charge": {"at_the_core": 0, "in_the_perfect_crystal": 0}, "binding_energy_eV": {"r²SCAN": 0.68, "HSE06": 0.69, "dielectric-dependent r²SCAN hybrid": 0.69}, "agreement": "All find attraction. They span 0.01 eV, or 1% of their mean size.", "by_charge": {"+2": {"r²SCAN at the core": "leaves holes in a band", "r²SCAN in the perfect crystal": "leaves holes in a band"}, "0": {"r²SCAN at the core": "4 Si at 2.57–2.69 Å, 0.0 μB", "r²SCAN in the perfect crystal": "4 Si at 2.53 Å, 0.0 μB", "binding_eV": {"r²SCAN": 0.68, "HSE06": 0.69}}, "−2": {"r²SCAN at the core": "leaves electrons in a band", "r²SCAN in the perfect crystal": "leaves electrons in a band"}}, "charge_levels": {"about": "Transitions between the charges that count, in eV above the perfect crystal's valence edge, so with no shallow, hydrogen-like ones. HSE06 has only the charges that r²SCAN makes stable in or near its gap, at the core or in the crystal. The core's are given only within the window in which the clean core stays neutral, as judged by the clean array's bands and by opening a bond to trap two carriers.", "r²SCAN": {"crystal's_gap": 0.77, "in_the_perfect_crystal": "none found", "window": [0.16, 0.42], "at_the_core": "none found", "binding_eV_with_the_Fermi_level_at_the_window's_ends": [0.68, 0.68]}, "HSE06": {"crystal's_gap": 1.15, "in_the_perfect_crystal": "none found", "window": [0.19, 0.8], "at_the_core": "none found", "binding_eV_with_the_Fermi_level_at_the_window's_ends": [0.69, 0.69]}}, "by_place": {"about": "r²SCAN's binding at each unlike place that it relaxed, with the charge 0 there and in the perfect crystal.", "columns": ["x from the core's middle (Å)", "y", "the clean site's volume (% over the crystal's)", "nearest atoms", "binding (eV)"], "rows": [[-2.8, 2.3, 10.2, "4 Si at 2.57–2.69 Å", 0.68], [-2.9, -0.1, 4.7, "4 Si at 2.57–2.69 Å", 0.59], [-1.9, -1.2, 5.0, "4 Si at 2.55–2.63 Å", 0.44], [0.1, -0.4, -2.9, "4 Si at 2.51–2.59 Å", 0.08], [8.2, 10.1, 0.0, "4 Si at 2.52–2.54 Å", 0.0, "between the dislocations"], [2.9, 0.8, -11.9, "4 Si at 2.46–2.52 Å", -0.66]]}, "structures_in_r²SCAN": {"about": "Of the main states. Atoms are given in Å from the guest, with z along the line, and at the core y normal to {111}. The crystal's nearest neighbours are 2.36 Å apart. A Löwdin charge depends on its basis, and suits only a comparison of the two places.", "clean_core": {"period_ang": 3.85, "in_7.70_ang_of_line": {"rings_of_3_4_5_or_7_atoms": {"5": 4, "7": 6}, "atoms_without_their_four_usual_neighbours": {}}, "shortest_and_longest_bonds_ang": {"Si–Si": [2.26, 2.54]}, "least_and_greatest_bond_angle_deg": [86, 133]}, "at_the_core": {"ang_from_the_core's_middle": 3.6, "side": "away from the extra half-plane (stretched)", "clean_site's_Voronoi_volume_percent_over_the_crystal's": 10.2, "clean_site's_neighbours": {"Si": 4}, "electron's_potential_energy_at_the_clean_site_over_the_far_atoms'_eV": -0.41, "nearest_atoms": "4 Si at 2.57–2.69 Å", "ang_off_its_site": 0.07, "host_atoms_that_moved_over_0.3_bonds": 0, "Lowdin_charge_e": 0.16, "moment_added_to_the_cell_muB": 0.0, "atoms": ["Sn 0.00 0.00 0.00", "Si -1.29 0.88 2.04", "Si -1.28 0.89 -2.05", "Si 2.18 1.49 -0.20", "Si -0.17 -2.66 0.34", "Si 3.30 0.89 1.73", "Si -0.05 0.06 -3.88", "Si -0.05 0.06 3.89", "Si 0.89 -3.53 -1.55", "Si 3.44 -1.41 1.36", "Si -1.23 3.30 1.87", "Si -3.50 -0.02 -1.94", "Si -3.51 -0.02 1.96", "Si 2.92 -2.69 -0.63", "Si 3.31 0.90 -2.16", "Si -1.24 3.31 -2.02", "Si -2.45 -3.28 0.17"]}, "in_the_perfect_crystal": {"nearest_atoms": "4 Si at 2.53 Å", "ang_off_its_site": 0.0, "host_atoms_that_moved_over_0.3_bonds": 0, "Lowdin_charge_e": 0.17, "moment_added_to_the_cell_muB": 0.0, "relaxation_volume_from_the_cell's_pressure_ang3": 11.8, "atoms": ["Sn 0.00 0.00 0.00", "Si 1.20 -0.85 2.06", "Si 1.20 -0.85 -2.06", "Si -2.39 -0.85 0.00", "Si 0.00 2.53 0.00", "Si 0.00 0.00 3.89", "Si 0.00 0.00 -3.89", "Si -3.38 0.00 1.95", "Si -3.38 0.00 -1.95", "Si -2.25 -3.18 0.00", "Si 2.25 3.18 0.00", "Si 3.38 0.00 1.95", "Si -1.12 3.19 1.95", "Si 3.38 0.00 -1.95", "Si 1.13 -3.18 1.95", "Si -1.12 3.19 -1.95", "Si 1.13 -3.18 -1.95"]}}, "run_times": ["r²SCAN relaxation of the host alone in the dipole's cell, with a search for lower electronic states, in our DFT code (624 atoms): 403 s on 32 vCPUs (AMD EPYC).", "a search of a defect's sites and shapes, with the learned potential PET-MAD, 2 runs (576 to 624 atoms): 175 to 245 s each on 16 vCPUs (AMD EPYC, Intel Xeon).", "r²SCAN relaxation of the defect in the dipole's cell, with a search for lower electronic states, in our DFT code, 12 runs (624 atoms): 388 to 714 s each on 32 vCPUs (AMD EPYC, Intel Xeon).", "relaxations with a learned potential, and not DFT, 6 runs (576 to 624 atoms): 4 to 11 s each on one shared H100.", "HSE06 single point of the defect in the dipole's cell, with a search for lower electronic states, in our DFT code (624 atoms): 48 s on one H200.", "HSE06 single point of the host alone in the dipole's cell, with a search for lower electronic states, in our DFT code (624 atoms): 51 s on one H200.", "r²SCAN relaxation of carriers that the clean core traps, in the dipole's cell, with a search for lower electronic states, in our DFT code, 2 runs (624 atoms): 420 to 443 s each on 32 vCPUs (AMD EPYC).", "dielectric-dependent r²SCAN hybrid single point of the defect in the dipole's cell, with a search for lower electronic states, in our DFT code (624 atoms): 65 s on one H200.", "dielectric-dependent r²SCAN hybrid single point of the host alone in the dipole's cell, with a search for lower electronic states, in our DFT code (624 atoms): 70 s on one H100.", "r²SCAN relaxation of the host alone in the perfect supercell, with a search for lower electronic states, in our DFT code (576 atoms): 321 s on 32 vCPUs (AMD EPYC).", "r²SCAN relaxation of the defect in the perfect supercell, with a search for lower electronic states, in our DFT code, 3 runs (576 atoms): 305 to 385 s each on 32 vCPUs (AMD EPYC).", "HSE06 single point of the defect in the perfect supercell, with a search for lower electronic states, in our DFT code (576 atoms): 48 s on one H100.", "HSE06 single point of the host alone in the perfect supercell, with a search for lower electronic states, in our DFT code (576 atoms): 47 s on one H100.", "dielectric-dependent r²SCAN hybrid single point of the defect in the perfect supercell, with a search for lower electronic states, in our DFT code (576 atoms): 59 s on one H200.", "dielectric-dependent r²SCAN hybrid single point of the host alone in the perfect supercell, with a search for lower electronic states, in our DFT code (576 atoms): 56 s on one H200."]}